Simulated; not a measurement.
{"formula": "MgTi4GaN2", "space_group": "P-6m2", "property": "electric field gradients and quadrupole couplings", "method": {"name": "r²SCAN", "program": "dft", "known_error": "In our tests on 74 crystals, 83 quadrupole couplings of various elements lay typically 10% from the measured ones, and within 25% four times in five, though small ones can be far off."}, "notes": ["The gradients are for atoms at rest. Vzz is the tensor's principal value of largest size. A coupling is the size of eQVzz/h, for the isotope's tabulated quadrupole moment Q (Stone, IAEA, INDC(NDS)-0833, 2021). A site's number counts its element's sites in the structure's order."], "caution": "Some of these results are doubtful; see the notes after them.", "values": {"sites": {"Mg": {"Vzz_1e21_V_per_m2": -1.8, "asymmetry": 0.0, "isotope": "25Mg", "quadrupole_coupling_size_MHz": 8.65, "highest_NQR_line_MHz": 2.6}, "Ti1": {"Vzz_1e21_V_per_m2": 0.92, "asymmetry": 0.0, "isotope": "49Ti", "quadrupole_coupling_size_MHz": 5.47, "highest_NQR_line_MHz": 1.17}, "Ti2": {"Vzz_1e21_V_per_m2": 2.45, "asymmetry": 0.0, "isotope": "49Ti", "quadrupole_coupling_size_MHz": 14.6, "highest_NQR_line_MHz": 3.14}, "Ga": {"Vzz_1e21_V_per_m2": -15.1, "asymmetry": 0.0, "Vzz_axis": "along c", "isotope": "69Ga", "quadrupole_coupling_size_MHz": 62.5, "highest_NQR_line_MHz": 31.2}, "N": {"Vzz_1e21_V_per_m2": 0.03}}}, "structure": {"cell": {"a": 3.02, "c": 13.889}, "sites": [["Mg", "1a", 0, 0, 0], ["Ti", "2g", 0, 0, 0.3448], ["Ti", "2h", "1/3", "2/3", 0.1819], ["Ga", "1d", "1/3", "2/3", 0.5], ["N", "2i", "2/3", "1/3", 0.262]], "relaxed_in": "r²SCAN", "starting_structure": "a calculated one from the Open Quantum Materials Database"}, "ground_state": {"method": "r²SCAN", "program": "dft", "energy_above_hull_meV_per_atom": 60, "magnetic_order": "none"}, "notes_on_the_results": {"notes": ["By Löwdin's projections, Ga's p orbital along the axis of Vzz holds 1.09 electrons, and the two across it 0.66 each on average. These counts move charge from anions to cations, so they compare only between sites with like neighbours, and to about 0.03 electron. In our tests such counts followed large changes of a gradient, but not always those of about 10%.", "At Mg, Ti1, Ti2 and N, a coarser mesh of k-points may change the gradient by up to a quarter, or by 0.04 × 10²¹ V/m² where it is small.", "At N the asymmetry comes out as 0.00, and 14N's coupling and highest NQR line as 0.015 and 0.011 MHz. Only Vzz is given as a value, and it shows only that the gradient is near zero, since in a metal so small a one may be mostly the k-mesh's noise."]}, "run_times": {"this_property": ["r²SCAN single point with electric field gradients (8 atoms, 4,374 k-points): 20 s on 16 vCPUs (AMD EPYC).", "r²SCAN single point with electric field gradients (8 atoms, 2,205 k-points): 22 s on 4 vCPUs (AMD EPYC).", "r²SCAN single point (8 atoms, 1,024 k-points): 25 s on 4 vCPUs (AMD EPYC).", "Together these used 8.5 vCPU-minutes."]}}